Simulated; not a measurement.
{"step": "Ir(CH2CHCHCH2)(Cp)* → Ir(cyclo[CCHCHCHCH])(CH2CHCHCH2)* + H*", "covered_by": "NH*, 14 in the cell, or 7.7 a nm²", "abbreviations": {"Cp": "cyclopentadienyl, C5H5"}, "face": "Ir(211)", "about": "Part of a network of reactions for the thermal atomic layer deposition of Ir on itself. The slab was cut from the crystal at rev-vdW-DF2's lattice (a = 3.859 Å), and is 8.5 Å thick, with its lowest 50% of atoms held. It has (111) terraces three atoms wide, between (100) steps. In rev-vdW-DF2's tests of this slab with Cl, CO and an adatom, a finer k-mesh than the energies' moved an energy of adsorption by up to 0.008 eV (0.4%), a wider cell (where the site was the same) by 0.009 eV (0.5%), and more held layers by 0.02 eV (1.2%), where the percentages are of those energies' mean size.", "method": "Plane-wave PAW DFT in our DFT code. rev-vdW-DF2 made the structures and vibrations, from starts that learned potentials proposed, and r²SCAN+rVV10, optB88-vdW and RPBE are single points on those structures. optB88-vdW is close kin to rev-vdW-DF2, so their agreement shows little. RPBE has no dispersion, so it binds large fragments too weakly, to the slab and to each other. A star marks what is adsorbed. Energies are electronic, with no zero-point energy unless they say so. PET-MAD ran with D3 dispersion. The slab is Ir120, with its lowest 60 atoms held, in a cell of 1.82 nm² by 27.5 Å, with a dipole correction. Its k-mesh is 2×2 shifted for structures and 2×2 shifted for energies, which are extrapolated from a Gaussian smearing of 0.2 eV. Each energy had a search for lower electronic states. rev-vdW-DF2's also tested for a magnet, and the other methods have spin only where it found one. In a bond or a structure the slab's atoms are marked (s) and the layer's (l), and z is from the slab's highest atom under the layer alone. Atoms count as bonded within 1.22 times the sum of their covalent radii plus 0.1 Å, and hollows of different stacking aren't told apart. Wavenumbers are with the slab held still, so by the reduced mass the stretch of a bond to one of its atoms is too low, by up to about half where that atom is much the lighter. The layer is held still too, so the stretch of a heavy atom's bond to one of its light atoms can be several times too low. The layer's copies are spectators, and whatever the equation names is added to them. Every structure has that same count, which stay whole on the slab but are arranged anew, and its energy is taken against the layer alone, as its own search arranged it, which needn't be the lowest way. What is added can squeeze the spectators into the rest of a small cell, which can cost more than on a wide face at this coverage. Only a metal atom that is added, bare or in a complex, may bond to spectators, and not if one of its ligands is their like. Any other bond to one counts as another species, and so as another step. Whether such a layer would form, or last at a process's temperature, isn't tested here. Each reactant and product is at its lowest found, in a cell of its own with the whole layer. But Ir(CH2CHCHCH2)(Cp)* was sought by landing the free molecule, so a lower form may lie behind a barrier. A path may pass through such a form, and the values still count from the given one.", "the_layer_alone_in_rev-vdW-DF2": {"copies_by_their_bonds": {"N to 2 Ir": 7, "N to 3 Ir": 7}}, "search": "The learned potential PET-MAD began 18 scans and 40 guesses with the bonds half made, tried tops in 112 further arrangements of the spectators, and refined the lowest. A further search put DFT's top on the clean face among the spectators. DFT tried only the lowest few paths, and a lower one may exist. Moves between sites, of the spectators too, are taken to be faster than the step.", "known_errors": ["Against 15 barriers of small molecules on Ru, Rh, Ir and NiAl, derived from measurements (three are those of functionals that match molecular beams, one of them RPBE), the mean absolute error was 0.41 eV (46% of the mean size) in rev-vdW-DF2, 0.50 (55%) in r²SCAN+rVV10, 0.35 (39%) in optB88-vdW and 0.16 (18%) in RPBE. On average rev-vdW-DF2 put the 7 from the gas 0.56 eV (77%) too low, the 5 splittings on the surface 0.29 eV (31%) too low and the 3 recombinations 0.28 eV (22%) too high. In rev-vdW-DF2, 29 differences between them of over 0.2 eV (0.87 on average) were 58% off, and 86% had the right sign. So rev-vdW-DF2 missed our pass mark (0.2 eV and 25%, with differences under 50% off and 85% right in sign). RPBE met it. Trends between faces are barely tested. No measured case had a halogen, a precursor or a large ligand, or was on Mo or a silicide.", "In all 26 whole reactions that were checked against tabulated enthalpies (of metal halides, carbonyls and RuO₄), all four methods put the way from the gaseous precursor to the film too far uphill, by a mean 1.6 to 1.9 eV a molecule (47% to 57% of the mean size). Their spread doesn't show this error, and how it's shared among the steps is unknown.", "That check is of clean faces. Among spectators only two values were checked, water's binding among O on Ru and CO's barrier to burning among O on Rh (with 0.44 of a layer, against the measured 0.5), and the mean absolute error was 0.18 eV (20% of the mean size) in rev-vdW-DF2, 0.33 (37%) in r²SCAN+rVV10, 0.18 (21%) in optB88-vdW and 0.27 (30%) in RPBE. These are too few for a pass.", "A lower arrangement may exist. A fragment that is no step's reactant has seldom had such a start.", "Of 161 random states and tops on covered faces, a search twice as long from another seed found one lower by over 0.1 eV for 29 (18%), by 1.12 eV at most, and only a higher one for 25. It found one for 1 of the 2 that had none.", "In 14 random cases with no spin in the narrower cells, VASP's r²SCAN+rVV10 gave the saddles' heights over their two ends within 0.008 eV of this program's on average (1.0% of their mean size), and 0.04 eV at worst."], "outcome": "The top is a saddle that was converged on DFT's forces, with a negative curvature along its mode. DFT relaxations from its two sides gave the structures before and after it. Those could stop at 0.05 eV/Å, so either may be a shelf and no true minimum.", "top_above_the_reactants_eV": {"covered": {"rev-vdW-DF2": 1.18, "r²SCAN+rVV10": 1.18, "optB88-vdW": 1.31, "RPBE": 1.44, "range": "0.26 eV, 20% of their mean size (0.13 eV without RPBE)"}, "clean": {"r²SCAN+rVV10": 0.3, "optB88-vdW": 0.35, "RPBE": 0.35}}, "top_above_the_free_molecule_eV": {"covered": {"rev-vdW-DF2": -0.77, "r²SCAN+rVV10": -1.29, "optB88-vdW": -0.67, "RPBE": 2.15, "range": "3.44 eV, 282% of their mean size (0.62 eV without RPBE)", "signs": "differ, but only by RPBE's"}, "clean": {"rev-vdW-DF2": -4.16, "r²SCAN+rVV10": -4.81, "optB88-vdW": -3.95, "RPBE": -1.49}}, "rise_of_the_top_from_the_clean_face_eV": {"r²SCAN+rVV10": 3.52, "optB88-vdW": 3.28, "RPBE": 3.64, "signs": "agree"}, "rates": {"about": "By transition-state theory, at kT/h over the highest in free energy of the top and the two sides, with no tunnelling, diffusion or count of equivalent paths. Where two fragments meet, a constant is per site, and is to be multiplied by both coverages. The adsorbate's atoms vibrate harmonically on a rigid slab, with imaginary modes and those under 50 cm⁻¹ raised to that, which understates the entropy of what is loosely bound. They leave out the layer's own vibrations and the entropy of its arrangements. The products apart have no energy here, so no rise to them is counted.", "°C": [200, 300, 400], "forward": {"rev-vdW-DF2_zero_point_change_to_the_top_eV": -0.22, "rev-vdW-DF2_prefactor_over_the_top_at_300_°C_per_s": "2.8e+12", "log10_rate_constant_per_s": {"rev-vdW-DF2": [2.1, 4.0, 5.3], "r²SCAN+rVV10": [2.1, 3.9, 5.3], "optB88-vdW": [0.8, 2.9, 4.4], "RPBE": [-0.6, 1.7, 3.4], "range": [2.7, 2.3, 1.9], "range_without_RPBE": [1.3, 1.1, 0.9]}}, "from_the_gas": {"about": "Of an ideal gas that is trapped at every collision, and then either leaves or takes this step, on 15 sites a nm². It assumes a free way to where the path begins, which may be a ready hole in the layer, so the real chance may be orders of magnitude lower.", "collisions_per_site_and_s_at_10_Pa": [4600.0, 4200.0, 3800.0], "log10_chance_per_collision_if_the_way_in_is_free": {"rev-vdW-DF2": [0.0, 0.0, -0.1], "r²SCAN+rVV10": [0.0, 0.0, 0.0], "optB88-vdW": [0.0, 0.0, -0.2], "RPBE": [-27.6, -23.7, -21.0], "range": [27.6, 23.7, 21.0], "range_without_RPBE": [0.0, 0.0, 0.2]}}}, "in_rev-vdW-DF2": {"apart": {"Ir(CH2CHCHCH2)(Cp)*": "Ir to 3 Ir; C to 1 Ir (×2)"}, "along_the_path": {"before": {"eV_against_the_top_on_the_structures_mesh": -1.16, "parting_C16–H17_Å": 1.08, "bonded": "Ir to 3 Ir; C to 1 Ir (×2)"}, "top": {"eV_against_the_top_on_the_structures_mesh": 0.0, "parting_C16–H17_Å": 1.55, "bonded": "Ir to 3 Ir; C to 1 Ir (×3); H to 1 Ir"}, "after": {"eV_against_the_top_on_the_structures_mesh": -0.29, "parting_C16–H17_Å": 2.41, "bonded": "Ir to 3 Ir; C to 1 Ir (×3); H to 2 Ir"}}, "at_the_top": {"bonds_to_the_slab_Å": {"Ir1–Ir(s)": [2.64, 2.69, 2.98], "C2–Ir(s)": [2.15], "C9–Ir(s)": [2.15], "C16–Ir(s)": [2.16], "H17–Ir(s)": [1.76]}, "own_bonds_Å": {"Ir1–C5": 2.16, "C2–C5": 1.48, "Ir1–C7": 2.14, "C5–C7": 1.43, "C7–C9": 1.48, "Ir1–C12": 2.27, "Ir1–C14": 2.17, "C12–C14": 1.43, "Ir1–C16": 2.17, "C14–C16": 1.47, "Ir1–C18": 2.31, "C16–C18": 1.46, "Ir1–C20": 2.36, "C12–C20": 1.43, "C18–C20": 1.42}, "bader_charge_e": -0.19, "bader_charges_e": {"Ir1": 0.4, "C2": -0.1, "C5": -0.1, "C7": -0.08, "C9": -0.1, "C12": -0.1, "C14": -0.08, "C16": -0.26, "C18": -0.08, "C20": -0.1}, "work_function_eV": {"the_layer_alone": 3.64, "with_it": 3.45}, "wavenumbers_cm-1": "850i 56 88 120 126 136 160 185 200 213 276 315 325 385 434 460 518 522 540 559 611 677 707 770 777 790 802 809 835 847 871 893 908 910 992 1013 1015 1020 1033 1038 1053 1091 1136 1144 1159 1242 1317 1326 1373 1377 1392 1404 1420 2925 2935 2995 3000 3014 3028 3118 3133 3139 3189", "to_the_nearest_spectators_Å": ["H11–H(l) 2.07", "H15–N(l) 2.36", "H4–H(l) 2.40"], "structure_Å": "Ir1 0.00 0.00 1.90; C2 2.12 2.00 1.67; H3 3.15 1.82 1.31; H4 2.01 3.06 1.96; C5 1.67 1.08 2.74; H6 1.42 1.51 3.71; C7 1.97 -0.32 2.67; H8 1.93 -0.91 3.59; C9 2.76 -0.88 1.55; H10 3.60 -0.25 1.21; H11 3.12 -1.89 1.77; C12 -1.34 -1.10 3.36; H13 -0.98 -1.63 4.24; C14 -1.41 -1.64 2.04; H15 -1.10 -2.63 1.75; C16 -1.94 -0.61 1.13; H17 -2.77 -1.27 0.00; C18 -2.25 0.52 2.00; H19 -2.69 1.45 1.64; C20 -1.86 0.23 3.33; H21 -1.94 0.90 4.19; Ir(s) -1.17 -0.15 -0.83; Ir(s) 1.39 -1.01 -0.10; Ir(s) 0.84 1.69 -0.02; Ir(s) -3.11 -1.84 -1.63; H(l) 4.75 -2.93 1.03; N(l) -1.50 -4.24 0.06; H(l) 3.03 4.99 0.97"}}, "notes": ["In RPBE the reactant lies above the free molecule at this structure, so barriers and rates from that state mean little there."], "doubts": ["The barrier to getting through the layer from the gas has no estimate here, and may be what limits this step."], "run_times": ["a search for a fragment's layers with the learned potential PET-MAD (200 atoms): 4,865 s on 16 vCPUs (AMD EPYC).", "anneals by molecular dynamics, and relaxations with a learned potential, and not DFT (148 atoms): 34 s on one shared H100.", "relaxations with a learned potential, and not DFT (148 atoms): 1 s on one shared H100.", "rev-vdW-DF2 relaxation of a slab in our DFT code, 4 runs (148 atoms): 391 to 1,111 s each on 16 vCPUs (AMD EPYC, Intel Xeon).", "rev-vdW-DF2 single point on a slab in our DFT code, with a search for lower electronic states, 4 runs (148 to 169 atoms): 205 to 1,048 s each on 16 vCPUs (AMD EPYC, Intel Xeon).", "a search for a fragment's poses with the learned potential PET-MAD (141 atoms): 1,799 s on 16 vCPUs (AMD EPYC).", "a search for a step's saddles with the learned potential PET-MAD, 3 runs (141 to 169 atoms): 2,234 to 3,980 s each on 16 vCPUs (AMD EPYC, Intel Xeon).", "a search for a fragment's poses among spectators with the learned potential PET-MAD (169 atoms): 2,087 s on 16 vCPUs (Intel Xeon).", "rev-vdW-DF2 search for a saddle and its ends in our DFT code, with the learned potential PET-MAD choosing the steps, 2 runs (169 atoms): 2,141 to 6,996 s each on 16 vCPUs (Intel Xeon).", "r²SCAN+rVV10 single point on a slab in our DFT code, with a search for lower electronic states, 2 runs (148 to 169 atoms): 312 to 391 s each on 16 vCPUs (AMD EPYC).", "optB88-vdW single point on a slab in our DFT code, with a search for lower electronic states, 2 runs (148 to 169 atoms): 94 to 103 s each on 16 vCPUs (AMD EPYC).", "RPBE single point on a slab in our DFT code, with a search for lower electronic states, 2 runs (148 to 169 atoms): 74 to 267 s each on 16 vCPUs (AMD EPYC, Intel Xeon).", "rev-vdW-DF2 force constants of an adsorbate by finite differences in our DFT code, 4 runs (169 atoms): 2,168 to 5,671 s each on 16 vCPUs (Intel Xeon)."]}